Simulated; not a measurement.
{"formula": "Pd6Pt5In", "space_group": "Cmmm", "property": "optical response and colour of a metal", "method": {"name": "r²SCAN", "program": "dft", "known_error": "In our tests on 21 metals, its reflectance near 633 nm missed the measured one by 4 percentage points in the median, but by 19 to 28 in copper, TiN and AuAl₂, and in an earlier test by 38 in VN."}, "notes": ["The spectrum is that of independent particles, without local fields or spin–orbit coupling. The free electrons' damping isn't calculated, but taken as 0.1 eV. The transitions between bands are smeared by 0.1 eV, and their lifetimes, which would smooth peaks and dips, are left out.", "A reflectance is a flat surface's at normal incidence, and the colour is that of its mirror reflection in daylight. They and ε are means over polarisations. The film is free-standing and has that mean ε, and the sunlight is AM1.5G. The sphere is far smaller than the wavelength, and a value for a range is a mean over photon energy.", "The lowest plasmon is taken as the first energy at which ε₁ rises through zero with an ε₂ under 2, or under 5 if that zero is sharp."], "structure": {"cell": {"a": 3.966, "b": 11.846, "c": 7.849}, "sites": [["Pd", "4k", 0, 0, 0.2507], ["Pd", "8n", 0, 0.3322, 0.2489], ["Pt", "2b", 0.5, 0, 0], ["Pt", "4i", 0, 0.1644, 0], ["Pt", "4j", 0, 0.1677, 0.5], ["In", "2c", 0.5, 0, 0.5]], "relaxed_in": "r²SCAN", "starting_structure": "a calculated one from the Alexandria database"}, "values": {"unscreened_plasma_energy_of_free_electrons_eV": 5.0, "least_unscreened_plasma_energy_over_polarisations_eV": 4.47, "polarisation_of_plasmon_and_onset": "along a", "lowest_plasmon_eV": null, "interband_onset_eV": null, "reflectance_percent": {"450 nm": 64, "550 nm": 70, "633 nm": 73, "650 nm": 74}, "permittivity_at_633_nm": {"ε1": -17, "ε2": 19}, "interband_ε2": {"0.5 eV": 133, "0.75 eV": 77, "1 eV": 54, "1.25 eV": 39, "1.5 eV": 30, "2 eV": 18, "3 eV": 11, "5 eV": 4.6}, "plasmonic_quality_−ε1/ε2_at_633_nm": 0.9, "colour_CIELAB": {"L*": 87, "a*": 1, "b*": 5, "C*": 5}, "sunlight_absorbed_by_an_opaque_piece_percent": 25, "daylight_through_a_10_nm_film_percent": 22, "width_of_hyperbolic_range_eV": 0.0, "absorption_of_a_small_sphere_in_water_um2_per_um3": {"400 to 700 nm": 15, "700 to 1350 nm": 2.7}, "mean_interband_ε2_from_800_to_2500_nm": 60}, "ground_state": {"method": "r²SCAN", "program": "dft", "energy_above_hull_meV_per_atom": 14, "magnetic_order": "none"}, "notes_on_the_results": {"notes": ["The free electrons' plasma energy is 5.00 eV (5.5 along a, 5.0 along b and 4.5 along c). The plasmon is given for light polarised along a, where the crystal conducts best. That polarisation's ε₁ first rises through zero at 7.46 eV, but with an ε₂ of 3.3 that is too damped to count as a plasmon. With such a loss a zero counts only if its width is under a fifth of its energy, and this one's width is 6.97 eV. That polarisation has no plasmon up to 24 eV.", "For light polarised along a, the ε₂ of the transitions between bands is already over 1 at 0.3 eV, the lowest energy that is looked at, so no onset is given.", "The absorption of a small sphere of it in water has no strong, clear peak between 0.5 and 5 eV, but rises to 105 μm² per μm³ by 5 eV. The sphere's plasmon needs ε₁ near −3.5 and a small ε₂.", "From 7.11 eV to 7.46 eV, ε₁ is negative for one polarisation and positive for another. But to count as hyperbolic it has to be larger in size than ε₂ in both, and no such range is 0.05 eV wide. Within that stretch it comes nearest at 7.29 eV, where ε is −0.09 + 3.5i along a, −0.03 + 3.6i along b and 0.08 + 3.2i along c."]}, "run_times": {"this_property": ["r²SCAN single point with independent-particle optics (12 atoms, 324 k-points, 219 bands, k·p interpolation between the k-points): 5.6 min on 4 vCPUs (AMD EPYC)."]}}